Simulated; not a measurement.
{"fragment": "(CH3)2NNH2", "formula": "C2H8N2", "covered_by": "dmpd*, 2 in the cell, or 1.3 a nm²", "abbreviations": {"dmpd": "2,4-dimethylpentadienyl, C7H11"}, "face": "Ru(0001)", "about": "Part of a network of reactions for the thermal atomic layer deposition of Ru on itself. The slab was cut from the crystal at rev-vdW-DF2's lattice (a = 2.711, c = 4.276 Å), and is 6.4 Å thick, with its lowest 50% of atoms held. In rev-vdW-DF2's tests of this slab with Cl, CO and an adatom, a finer k-mesh than the energies' moved an energy of adsorption by up to 0.01 eV (0.5%), a wider cell (where the site was the same) by 0.01 eV (0.6%), and more held layers by 0.07 eV (3.3%), where the percentages are of those energies' mean size.", "method": "Plane-wave PAW DFT in our DFT code. rev-vdW-DF2 made the structures and vibrations, from starts that learned potentials proposed, and r²SCAN+rVV10, optB88-vdW and RPBE are single points on those structures. optB88-vdW is close kin to rev-vdW-DF2, so their agreement shows little. RPBE has no dispersion, so it binds large fragments too weakly, to the slab and to each other. A star marks what is adsorbed. Energies are electronic, with no zero-point energy unless they say so. PET-MAD ran with D3 dispersion. The slab is Ru100, with its lowest 50 atoms held, in a cell of 1.59 nm² by 25 Å, with a dipole correction. Its k-mesh is 2×2 shifted for structures and 3×3 shifted for energies, which are extrapolated from a Gaussian smearing of 0.2 eV. Each energy had a search for lower electronic states. rev-vdW-DF2's also tested for a magnet, and the other methods have spin only where it found one. In a bond or a structure the slab's atoms are marked (s) and the layer's (l), and z is from the slab's highest atom under the layer alone. Atoms count as bonded within 1.22 times the sum of their covalent radii plus 0.1 Å, and hollows of different stacking aren't told apart. Wavenumbers are with the slab held still, so by the reduced mass the stretch of a bond to one of its atoms is too low, by up to about half where that atom is much the lighter. The layer is held still too, so the stretch of a heavy atom's bond to one of its light atoms can be several times too low. The layer's copies are spectators, and whatever the equation names is added to them. Every structure has that same count, which stay whole on the slab but are arranged anew, and its energy is taken against the layer alone, as its own search arranged it, which needn't be the lowest way. What is added can squeeze the spectators into the rest of a small cell, which can cost more than on a wide face at this coverage. Only a metal atom that is added, bare or in a complex, may bond to spectators, and not if one of its ligands is their like. Any other bond to one counts as another species, and so as another step. Whether such a layer would form, or last at a process's temperature, isn't tested here.", "the_layer_alone_in_rev-vdW-DF2": {"copies_by_their_bonds": {"C to 1 Ru (×3); C to 3 Ru (×2); H to 1 Ru": 2}}, "known_errors": ["Against 9 binding energies of H, O and small molecules on Ru, Rh and Ir, derived from measurements, the mean absolute error was 0.33 eV (29% of the mean size) in rev-vdW-DF2, 0.49 (43%) in r²SCAN+rVV10, 0.33 (29%) in optB88-vdW and 0.29 (25%) in RPBE. In rev-vdW-DF2, all of them were too strong. RPBE's error is mostly that of NH₃ and two alkanes, which it binds too weakly or not at all. In rev-vdW-DF2, 7 differences between them of over 0.2 eV (0.61 on average) were 25% off, and 100% had the right sign. So rev-vdW-DF2 missed our pass mark (0.2 eV and 25%, with differences under 50% off and 85% right in sign). Trends between faces are barely tested. No measured case had a halogen, a precursor or a large ligand, or was on Mo or a compound.", "That check is of clean faces. Among spectators only two values were checked, water's binding among O on Ru and CO's barrier to burning among O on Rh (with 0.44 of a layer, against the measured 0.5), and the mean absolute error was 0.18 eV (20% of the mean size) in rev-vdW-DF2, 0.33 (37%) in r²SCAN+rVV10, 0.18 (21%) in optB88-vdW and 0.27 (30%) in RPBE. These are too few for a pass.", "A lower arrangement may exist. A fragment that is no step's reactant has seldom had such a start.", "Of 161 random states and tops on covered faces, a search twice as long from another seed found one lower by over 0.1 eV for 29 (18%), by 1.12 eV at most, and only a higher one for 25. It found one for 1 of the 2 that had none.", "In 14 random cases with no spin in the narrower cells, VASP's r²SCAN+rVV10 gave the saddles' heights over their two ends within 0.008 eV of this program's on average (1.0% of their mean size), and 0.04 eV at worst."], "search": "The learned potential PET-MAD relaxed 73 starts, and then 32 changes to the lowest. Another learned potential relaxed the lowest again. DFT relaxed 4 of the proposed structures.", "reaction": "(CH3)2NNH2(g) → (CH3)2NNH2*", "its_energy_eV": {"covered": {"rev-vdW-DF2": -1.52, "r²SCAN+rVV10": -1.69, "optB88-vdW": -1.59, "RPBE": -0.15, "range": "1.54 eV, 124% of their mean size (0.17 eV without RPBE)", "signs": "agree"}, "clean": {"rev-vdW-DF2": -1.81, "r²SCAN+rVV10": -2.06, "optB88-vdW": -1.81, "RPBE": -0.49}}, "rise_from_the_clean_face_eV": {"rev-vdW-DF2": 0.29, "r²SCAN+rVV10": 0.37, "optB88-vdW": 0.22, "RPBE": 0.34, "range": "0.15 eV, 49% of their mean size (0.15 eV without RPBE)", "signs": "agree"}, "in_rev-vdW-DF2": {"bonded": "N to 1 Ru (×2)", "bonded_on_the_clean_face": "N to 1 Ru (×2)", "bonds_to_the_slab_Å": {"N5–Ru(s)": [2.31], "N10–Ru(s)": [2.2]}, "own_bonds_Å": {"C1–N5": 1.48, "N5–C6": 1.48, "N5–N10": 1.48}, "bader_charge_e": 0.11, "bader_charges_e": {"C1": 0.28, "N5": -0.64, "C6": 0.27, "N10": -0.69}, "work_function_eV": {"the_layer_alone": 3.85, "with_it": 3.24}, "wavenumbers_cm-1": "72 99 104 188 207 279 293 354 400 430 505 526 754 908 981 1036 1071 1086 1155 1191 1283 1369 1388 1401 1405 1422 1434 1530 2842 2877 2908 2965 3019 3022 3210 3305", "to_the_nearest_spectators_Å": ["H11–H(l) 2.72", "H3–H(l) 3.19"], "structure_Å": "C1 0.00 0.00 2.82; H2 -0.23 0.30 3.86; H3 0.39 0.87 2.26; H4 0.76 -0.79 2.80; N5 -1.21 -0.52 2.16; C6 -1.81 -1.58 3.00; H7 -2.74 -1.94 2.52; H8 -1.10 -2.42 3.03; H9 -2.01 -1.20 4.02; N10 -2.16 0.61 2.02; H11 -1.96 1.33 2.74; H12 -3.12 0.25 2.18; Ru(s) -0.94 -1.09 -0.07; Ru(s) -2.28 1.23 -0.09; H(l) -1.38 3.98 2.65; H(l) 3.51 1.31 1.81"}, "notes": ["Some of the clean face's values are from a cell of another width."], "run_times": ["a search for a fragment's layers with the learned potential PET-MAD (244 atoms): 5,777 s on 16 vCPUs (AMD EPYC).", "anneals by molecular dynamics, and relaxations with a learned potential, and not DFT (136 atoms): 109 s on one shared H100.", "relaxations with a learned potential, and not DFT, 2 runs (136 to 148 atoms): 1 s each on one shared H100.", "rev-vdW-DF2 relaxation of a slab in our DFT code, 8 runs (136 to 148 atoms): 260 to 970 s each on 16 vCPUs (AMD EPYC, Intel Xeon).", "rev-vdW-DF2 single point on a slab in our DFT code, with a search for lower electronic states, 4 runs (136 to 148 atoms): 92 to 2,793 s each on 16 vCPUs (AMD EPYC, Intel Xeon).", "a search for a fragment's poses with the learned potential PET-MAD (112 atoms): 613 s on 16 vCPUs (AMD EPYC).", "a search for a fragment's poses among spectators with the learned potential PET-MAD (148 atoms): 554 s on 16 vCPUs (AMD EPYC).", "r²SCAN+rVV10 single point on a slab in our DFT code, with a search for lower electronic states, 2 runs (136 to 148 atoms): 489 to 831 s each on 16 vCPUs (AMD EPYC, Intel Xeon).", "optB88-vdW single point on a slab in our DFT code, with a search for lower electronic states, 2 runs (136 to 148 atoms): 113 to 145 s each on 16 vCPUs (AMD EPYC).", "RPBE single point on a slab in our DFT code, with a search for lower electronic states, 2 runs (136 to 148 atoms): 114 to 117 s each on 16 vCPUs (AMD EPYC).", "rev-vdW-DF2 force constants of an adsorbate by finite differences in our DFT code, 2 runs (148 atoms): 1,790 to 1,958 s each on 16 vCPUs (AMD EPYC, Intel Xeon)."]}